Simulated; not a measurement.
{"material": "amorphous SiO₂/largely crystalline HfO₂ with an oxide layer of P", "family": "dipole layers between amorphous silica and largely crystalline hafnia", "design": {"dopant": "P", "codopant": null, "share": 50}, "added_cations_1e14_per_cm2": {"P": 7.26}, "method": "Learned potentials made this structure. NEP89 quenched the two films, and PET-MAD relaxed them, and then, with every mass set to 25 u, melted the middle of the stack at 5000 K, held it at 3200 K for 4.5 ps, cooled it to 1400 K in 9 ps and then to 100 K, and relaxed it. r²SCAN at 500 eV (PAW, Γ point, dipole correction) then relaxed it for up to 12 steps, towards 0.12 eV/Å. Atoms tagged 0 stayed where the potentials put them, and those tagged 2 moved as one body. The undoped stacks' and crystalline oxides' values were calculated beforehand in the DFT code, with the same PAW files. A threshold shift is the vacuum step of a blank, which is the same stack with a layer of HfO₂, less this stack's. In trials with P alone, no chain of bonds joined the silica to the hafnia in 3 of 16 cells. The shift of such a cell is that of two separate faces with the oxide between them, and not of a bonded gate stack.", "check_against_measurements": "This method missed its check: for six elements, differences between mean shifts were 0.32 V off, where 0.25 was allowed and predicting no change gives 0.44. That supports a large change's direction, and not its size. The other quantities are unchecked. No measured shift was compared for P.", "limits": "There is no silicon channel, gate metal or fixed charge, and the layer was put at the interface by hand. The potentials have no explicit long-range electrostatics. PET-MAD's energies favour large dipoles more than r²SCAN's do, so it probably exaggerates differences between layers. The slab's free faces can set its gap. The melt's height is fixed by an assumed volume for each oxide, which the added thickness mostly repeats.", "note": "This is one small glass. Its step scatters from glass to glass by 0.6 to 1.2 V, depending on the layer, so only the mean of many is a prediction. A state's shares are as the DFT code divides it among the atoms, and another division would give other shares.", "zero_of_the_shifts": "The blank only adds HfO₂ to HfO₂, which should shift nothing, yet its vacuum step lies 0.26 ± 0.05 V from that of the stack with no layer, for an unknown cause. So the zero of these shifts is unsure by about that much, and those from the blank were mostly more negative than the measured ones.", "threshold_shift_of_all_cells_V": {"mean": -0.386, "standard_error": 0.126, "cells": 123, "mean_from_the_stack_with_no_layer": -0.117}, "r2SCAN": {"vacuum_step_hafnia_less_silica_eV": -1.47, "slab_gap_eV": 4.16, "highest_filled_state_shares": {"Si": 0.0, "O": 0.95, "Hf": 0.04, "P": 0.01}, "lowest_empty_state_shares": {"Si": 0.0, "O": 0.46, "Hf": 0.54, "P": 0.0}, "threshold_shift_V": -0.672, "largest_force_left_eV_per_angstrom": 0.069, "dopants": {"P": {"effective_coordination_number": 3.86, "oxygen_bond_angstrom": 1.535, "share_of_its_oxygens_on_Si": 0.23, "share_of_its_oxygens_on_Hf": 0.63}}, "Si_O_Si_bridges": 43, "oxygens_on_one_Si": 10, "O_O_bonds": 0}, "structure_from_the_learned_potentials": {"cell_angstrom": [10.5, 10.5, 30.0], "elements": "Si Si O O O Si O Si Si O O Si O O Si O O O O O O Si O O Si Si Si Si O O O Si O O O O Si O Si O O O O O Si O O O Si O O Si O Si O O Si O O O Si O Si O O O O O Si O Si O Hf O Hf O O O O O O O O O Hf Hf Hf Hf O O O O O O O Hf Hf Hf O O O O O Hf Hf O O O O Hf O Hf O O O Hf O Hf Hf O Hf O O Hf O O O O Hf Hf Hf O Hf O O O O O Hf O Hf O O O P O O P P O O O O O O O P O O O O O O O P P O O P O O P", "tags": "1101001110111000010010110100001001100010000000110111110001011111001110111111111111212121212221121122212222212222121221221212122121211121211112221111111111111111111111111111", "positions_angstrom": [[6.343, 5.287, 16.616], [5.739, 7.58, 9.361], [6.332, 1.3, 5.045], [4.1, 3.884, 11.682], [5.314, 8.679, 8.253], [4.929, 1.329, 5.899], [4.996, 1.531, 11.291], [8.15, 3.703, 10.448], [1.292, 10.18, 12.543], [9.841, 3.925, 6.772], [6.641, 3.662, 11.04], [9.58, 0.928, 11.327], [1.417, 3.212, 11.334], [1.359, 10.039, 5.292], [8.41, 9.022, 7.239], [3.289, 8.158, 5.472], [5.456, 6.79, 6.268], [9.007, 4.975, 11.027], [3.045, 9.826, 7.485], [9.927, 9.384, 6.81], [4.55, 6.623, 9.859], [8.284, 3.799, 7.234], [2.786, 1.775, 9.751], [10.476, 0.632, 12.693], [10.483, 0.13, 5.937], [9.654, 6.418, 11.165], [7.74, 1.018, 5.82], [6.879, 6.454, 6.963], [4.402, 2.863, 5.979], [0.426, 1.409, 6.807], [0.324, 0.918, 10.269], [3.821, 6.833, 6.251], [3.861, 0.31, 5.209], [5.826, 2.707, 13.419], [6.484, 4.282, 15.393], [8.003, 7.577, 6.634], [0.567, 2.962, 7.198], [3.082, 6.84, 7.73], [1.263, 2.228, 10.042], [7.867, 2.301, 6.806], [8.279, 9.181, 8.831], [9.19, 0.723, 5.066], [6.716, 6.516, 8.582], [3.444, 5.372, 5.625], [4.472, 10.071, 8.258], [1.948, 3.514, 6.624], [0.556, 10.299, 18.588], [4.157, 10.162, 9.832], [2.856, 9.693, 5.855], [7.704, 6.068, 16.81], [8.865, 2.367, 11.066], [3.481, 5.791, 8.968], [6.407, 8.483, 10.532], [5.317, 3.319, 14.829], [8.104, 3.951, 8.826], [0.556, 2.949, 8.817], [3.469, 4.04, 6.574], [4.206, 4.452, 14.333], [7.447, 10.14, 6.601], [2.096, 3.25, 15.007], [5.425, 2.977, 11.875], [2.655, 0.373, 11.998], [2.569, 4.36, 11.548], [1.657, 6.049, 18.233], [3.98, 4.497, 8.079], [5.157, 0.792, 7.433], [2.502, 5.157, 10.112], [8.46, 10.27, 11.152], [3.641, 0.839, 10.778], [7.414, 4.981, 6.538], [7.966, 8.929, 10.396], [8.625, 7.605, 11.014], [7.799, 1.61, 20.834], [0.722, 8.198, 19.752], [7.584, 6.734, 20.758], [6.162, 5.156, 20.396], [9.696, 0.481, 20.736], [7.416, 1.88, 16.3], [2.418, 2.978, 21.37], [7.507, 7.911, 19.178], [5.933, 2.359, 21.35], [4.252, 5.746, 18.994], [2.37, 9.753, 24.946], [2.822, 0.264, 15.46], [2.367, 3.069, 23.421], [9.385, 6.28, 17.644], [5.867, 8.318, 23.426], [2.439, 9.739, 19.498], [4.118, 6.914, 22.94], [2.076, 0.656, 20.786], [9.369, 9.749, 24.951], [7.617, 9.436, 23.134], [2.367, 1.693, 24.893], [9.22, 7.996, 21.306], [0.633, 1.415, 16.591], [4.12, 0.404, 24.518], [3.328, 6.766, 17.12], [2.767, 1.949, 16.651], [2.368, 6.943, 24.896], [0.618, 9.436, 23.13], [0.621, 6.916, 22.939], [3.857, 8.204, 18.792], [0.618, 4.186, 23.128], [5.868, 3.07, 23.421], [7.619, 0.402, 24.519], [2.365, 4.501, 24.947], [7.616, 6.916, 22.94], [2.706, 8.476, 21.258], [4.117, 1.665, 22.937], [7.618, 5.653, 24.519], [0.62, 1.664, 22.935], [9.368, 3.069, 23.42], [7.409, 10.177, 20.321], [5.869, 4.498, 24.95], [5.812, 7.899, 21.132], [4.117, 5.653, 24.521], [7.619, 1.665, 22.936], [4.01, 1.797, 20.813], [0.619, 5.652, 24.518], [9.368, 6.94, 24.893], [0.614, 2.149, 20.812], [4.118, 4.187, 23.132], [0.798, 4.376, 19.826], [9.368, 8.319, 23.425], [4.532, 10.432, 20.202], [4.121, 9.439, 23.129], [9.368, 1.689, 24.889], [2.459, 5.689, 15.537], [2.369, 8.319, 23.423], [5.928, 9.308, 19.333], [0.619, 0.404, 24.517], [2.154, 4.896, 13.078], [3.885, 7.0, 20.774], [9.286, 2.961, 21.337], [5.867, 9.747, 24.955], [5.091, 6.288, 16.508], [9.369, 4.499, 24.948], [2.379, 5.852, 21.118], [9.383, 9.305, 19.67], [6.129, 4.405, 18.0], [0.575, 6.498, 20.766], [5.869, 1.687, 24.888], [7.619, 4.187, 23.131], [5.865, 6.938, 24.896], [10.466, 1.047, 17.87], [10.489, 2.192, 18.853], [0.817, 8.98, 11.531], [2.671, 4.558, 14.528], [2.189, 9.418, 15.348], [3.006, 0.772, 18.225], [9.162, 9.235, 15.153], [2.236, 3.6, 17.838], [4.576, 2.432, 15.935], [0.095, 6.735, 12.513], [0.495, 6.875, 10.255], [6.525, 10.46, 17.776], [9.981, 8.496, 16.098], [8.97, 0.474, 17.783], [1.66, 9.303, 13.895], [4.508, 3.321, 19.501], [7.401, 2.037, 18.879], [10.392, 4.549, 17.468], [9.505, 8.406, 17.622], [9.244, 5.989, 19.729], [1.198, 7.456, 11.583], [5.261, 4.596, 19.255], [3.135, 8.315, 15.795], [2.61, 7.241, 11.862], [1.165, 4.542, 18.342], [10.292, 6.999, 15.918], [0.946, 9.203, 16.272], [7.455, 1.196, 17.581]]}, "structure_after_r2SCAN": {"cell_angstrom": [10.5, 10.5, 30.0], "elements": "Si Si O O O Si O Si Si O O Si O O Si O O O O O O Si O O Si Si Si Si O O O Si O O O O Si O Si O O O O O Si O O O Si O O Si O Si O O Si O O O Si O Si O O O O O Si O Si O Hf O Hf O O O O O O O O O Hf Hf Hf Hf O O O O O O O Hf Hf Hf O O O O O Hf Hf O O O O Hf O Hf O O O Hf O Hf Hf O Hf O O Hf O O O O Hf Hf Hf O Hf O O O O O Hf O Hf O O O P O O P P O O O O O O O P O O O O O O O P P O O P O O P", "tags": "1101001110111000010010110100001001100010000000110111110001011111001110111111111111212121212221121122212222212222121221221212122121211121211112221111111111111111111111111111", "positions_angstrom": [[6.334, 5.863, 16.381], [5.737, 7.578, 9.363], [6.332, 1.3, 5.045], [4.064, 4.001, 11.566], [5.314, 8.679, 8.253], [4.929, 1.329, 5.899], [4.976, 1.638, 11.328], [8.138, 3.784, 10.44], [1.231, 10.305, 12.437], [9.841, 3.925, 6.772], [6.616, 3.778, 10.988], [9.529, 1.016, 11.319], [1.416, 3.29, 11.334], [1.359, 10.039, 5.292], [8.41, 9.022, 7.239], [3.289, 8.158, 5.472], [5.456, 6.79, 6.268], [9.018, 5.064, 10.97], [3.045, 9.826, 7.485], [9.927, 9.384, 6.81], [4.571, 6.587, 9.85], [8.284, 3.799, 7.234], [2.788, 1.846, 9.728], [10.432, 0.759, 12.678], [10.483, 0.13, 5.937], [9.646, 6.518, 11.079], [7.74, 1.018, 5.82], [6.879, 6.454, 6.963], [4.402, 2.863, 5.979], [0.426, 1.409, 6.807], [0.295, 0.991, 10.28], [3.821, 6.833, 6.251], [3.861, 0.31, 5.209], [5.782, 3.008, 13.383], [6.471, 4.797, 15.211], [8.003, 7.577, 6.634], [0.567, 2.962, 7.198], [3.082, 6.84, 7.73], [1.265, 2.279, 10.057], [7.867, 2.301, 6.806], [8.279, 9.181, 8.831], [9.19, 0.723, 5.066], [6.716, 6.516, 8.582], [3.444, 5.372, 5.625], [4.472, 10.071, 8.258], [1.948, 3.514, 6.624], [0.441, 10.922, 18.394], [4.198, 10.243, 9.828], [2.856, 9.693, 5.855], [7.688, 6.664, 16.567], [8.827, 2.455, 11.081], [3.482, 5.806, 8.944], [6.38, 8.512, 10.523], [5.322, 3.769, 14.727], [8.104, 3.951, 8.826], [0.556, 2.949, 8.817], [3.469, 4.04, 6.574], [4.227, 4.895, 14.16], [7.447, 10.14, 6.601], [2.048, 3.82, 14.854], [5.392, 3.122, 11.822], [2.618, 0.461, 11.923], [2.537, 4.477, 11.449], [1.639, 6.598, 17.928], [3.98, 4.497, 8.079], [5.157, 0.792, 7.433], [2.399, 5.248, 10.022], [8.41, 10.357, 11.12], [3.655, 0.923, 10.752], [7.414, 4.981, 6.538], [7.932, 8.986, 10.399], [8.58, 7.681, 11.075], [7.747, 2.287, 20.614], [0.687, 8.818, 19.542], [7.527, 7.421, 20.543], [6.086, 5.847, 20.175], [9.624, 1.143, 20.536], [7.334, 2.469, 16.063], [2.374, 3.669, 21.166], [7.456, 8.612, 18.985], [5.902, 3.075, 21.144], [4.192, 6.37, 18.742], [2.33, 10.444, 24.732], [2.607, 0.843, 15.022], [2.327, 3.76, 23.206], [9.372, 6.833, 17.404], [5.827, 9.009, 23.212], [2.36, 10.354, 19.253], [4.078, 7.606, 22.726], [2.039, 1.401, 20.412], [9.329, 10.44, 24.737], [7.577, 10.128, 22.919], [2.327, 2.384, 24.679], [9.175, 8.648, 21.091], [0.509, 1.984, 16.369], [4.08, 1.095, 24.304], [3.332, 7.338, 16.89], [2.663, 2.446, 16.373], [2.328, 7.634, 24.682], [0.578, 10.127, 22.916], [0.581, 7.607, 22.725], [3.842, 8.828, 18.63], [0.578, 4.878, 22.914], [5.828, 3.761, 23.207], [7.579, 1.093, 24.305], [2.326, 5.192, 24.733], [7.576, 7.608, 22.726], [2.688, 9.173, 21.054], [4.077, 2.356, 22.723], [7.578, 6.344, 24.305], [0.58, 2.356, 22.721], [9.328, 3.76, 23.206], [7.324, 10.865, 20.116], [5.829, 5.189, 24.736], [5.764, 8.582, 20.93], [4.077, 6.344, 24.307], [7.579, 2.356, 22.722], [3.973, 2.495, 20.632], [0.579, 6.343, 24.304], [9.328, 7.631, 24.679], [0.564, 2.845, 20.577], [4.078, 4.878, 22.918], [0.76, 4.993, 19.587], [9.328, 9.01, 23.21], [4.463, 11.16, 19.947], [4.081, 10.13, 22.915], [9.328, 2.38, 24.675], [2.504, 6.279, 15.25], [2.329, 9.01, 23.209], [5.833, 9.98, 19.13], [0.579, 1.095, 24.302], [2.204, 5.272, 12.857], [3.838, 7.68, 20.554], [9.236, 3.645, 21.119], [5.827, 10.438, 24.741], [5.077, 6.851, 16.259], [9.329, 5.19, 24.734], [2.313, 6.552, 20.867], [9.295, 9.964, 19.461], [6.116, 5.042, 17.801], [0.496, 7.15, 20.566], [5.829, 2.378, 24.674], [7.579, 4.878, 22.916], [5.825, 7.629, 24.682], [10.353, 1.657, 17.661], [10.375, 2.816, 18.628], [0.68, 9.137, 11.431], [2.701, 5.071, 14.33], [2.182, 9.915, 15.165], [2.923, 1.123, 17.785], [9.227, 9.901, 15.015], [2.176, 4.099, 17.646], [4.519, 2.951, 15.842], [0.196, 6.832, 12.332], [0.374, 7.063, 10.055], [6.429, 11.091, 17.557], [9.992, 9.085, 15.937], [8.862, 1.078, 17.58], [1.637, 9.452, 13.791], [4.476, 3.967, 19.277], [7.32, 2.679, 18.641], [10.36, 5.102, 17.227], [9.487, 8.966, 17.44], [9.178, 6.64, 19.494], [1.163, 7.647, 11.332], [5.219, 5.249, 19.03], [3.261, 8.991, 15.706], [2.606, 7.556, 11.454], [1.137, 5.104, 18.098], [10.241, 7.587, 15.684], [1.003, 9.687, 16.178], [7.36, 1.815, 17.361]]}, "run_times": ["melt and quench of 2 cells with the learned potential PET-MAD, 64 runs (172 atoms): 2,562 to 6,478 s each on 4 vCPUs (AMD EPYC, Intel Xeon).", "r²SCAN relaxation, 127 runs (172 atoms): 106 to 929 s each on 16 vCPUs (AMD EPYC, Intel Xeon).", "HSE06 single point, 4 runs (172 atoms): 365 to 768 s each on 16 vCPUs (AMD EPYC, Intel Xeon)."]}